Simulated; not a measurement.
{"formula": "MgNiRh2B", "space_group": "P4/mmm", "property": "optical response and colour of a metal", "method": {"name": "r²SCAN", "program": "dft", "known_error": "In our tests on 21 metals, its reflectance near 633 nm missed the measured one by 4 percentage points in the median, but by 19 to 28 in copper, TiN and AuAl₂, and in an earlier test by 38 in VN."}, "notes": ["The spectrum is that of independent particles, without local fields or spin–orbit coupling. The free electrons' damping isn't calculated, but taken as 0.1 eV. The transitions between bands are smeared by 0.1 eV, and their lifetimes, which would smooth peaks and dips, are left out.", "A reflectance is a flat surface's at normal incidence, and the colour is that of its mirror reflection in daylight. They and ε are means over polarisations. The film is free-standing and has that mean ε, and the sunlight is AM1.5G. The sphere is far smaller than the wavelength, and a value for a range is a mean over photon energy.", "These are the figures of the magnetic order that is given, and can change much with that order. The plasma energy and colour can be far off if the moments are false.", "The lowest plasmon is taken as the first energy at which ε₁ rises through zero with an ε₂ under 2, or under 5 if that zero is sharp. The strongest peak of energy loss can lie far higher. Over 8 eV ε₁ often grazes zero, so the plasmon can be many eV wide, and another zero could have counted. Its energy hasn't been tested against measurement.", "The remaining notes are on the crystal's structure and ground state.", "r²SCAN can give a metal moments that are too large, or that the real one lacks, and can choose the wrong order."], "values": {"unscreened_plasma_energy_of_free_electrons_eV": 3.46, "polarisation_of_plasmon_and_onset": "none, as they are those of the mean ε", "lowest_plasmon_eV": 16.15, "interband_onset_eV": null, "reflectance_percent": {"450 nm": 61, "550 nm": 59, "633 nm": 60, "650 nm": 60}, "permittivity_at_633_nm": {"ε1": -1.3, "ε2": 26}, "interband_ε2": {"0.5 eV": 23, "0.75 eV": 24, "1 eV": 32, "1.25 eV": 36, "1.5 eV": 35, "2 eV": 25, "3 eV": 11, "5 eV": 5.4}, "plasmonic_quality_−ε1/ε2_at_633_nm": 0.05, "colour_CIELAB": {"L*": 82, "a*": -1, "b*": -1, "C*": 1}, "sunlight_absorbed_by_an_opaque_piece_percent": 41, "daylight_through_a_10_nm_film_percent": 18, "width_of_hyperbolic_range_eV": 0.0, "absorption_of_a_small_sphere_in_water_um2_per_um3": {"400 to 700 nm": 15, "700 to 1350 nm": 3.7}, "mean_interband_ε2_from_800_to_2500_nm": 31}, "structure": {"cell": {"a": 4.073, "c": 3.836}, "sites": [["Mg", "1a", 0, 0, 0], ["Ni", "1c", 0.5, 0.5, 0], ["Rh", "2e", 0, 0.5, 0.5], ["B", "1d", 0.5, 0.5, 0.5]], "relaxed_in": "r²SCAN", "starting_structure": "a calculated one from the Alexandria database"}, "ground_state": {"method": "r²SCAN", "program": "dft", "energy_above_hull_meV_per_atom": 77, "magnetic_order": "ferromagnetic"}, "notes_on_the_results": {"notes": ["The free electrons' plasma energy is 3.46 eV (3.5 across c and 3.4 along c). The mean ε₁ first rises through zero at 0.58 eV, but with an ε₂ of 28 that is too damped to count as a plasmon. The lowest zero that is sharp, or has little loss, is the plasmon at 16.15 eV.", "Up to 8 eV, the mean ε₂ of the transitions between bands has a local peak of 37 at 1.4 eV. It is already over 1 at 0.3 eV, the lowest energy that is looked at, so no onset is given. A clear window, in which it stays under 1 just above the plasmon, is looked for only where the plasmon lies under 5 eV.", "At 633 nm, by axis, ε is 2.7 + 27i across c and −9.3 + 24i along c. Depending on the polarisation, it reflects 57% across c and 65% along c, a contrast of 7 points by the unrounded values.", "The absorption of a small sphere of it in water has no strong, clear peak between 0.5 and 5 eV, but rises to 76 μm² per μm³ by 5 eV. The sphere's plasmon needs ε₁ near −3.5 and a small ε₂.", "From 4.97 eV to 5.93 eV, ε₁ is negative for one polarisation and positive for another, and that is the widest of several such stretches. But to count as hyperbolic it has to be larger in size than ε₂ in both, and no such range is 0.05 eV wide. Within that stretch it comes nearest at 5.24 eV, where ε is −0.85 + 5.1i across c and 0.66 + 4.0i along c."]}, "run_times": {"this_property": ["r²SCAN single point with independent-particle optics (5 atoms, 1,458 k-points, 70 bands, k·p interpolation between the k-points, spin-polarised): 1.7 min on 4 vCPUs (AMD EPYC)."]}}